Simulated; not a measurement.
{"film": "amorphous In–Ga–Zn oxide (In:Ga:Zn = 3:1:1)", "defect": "one added H", "series": "Added H atoms in amorphous In–Ga–Zn oxide (In:Ga:Zn = 3:1:1), from site to site", "method": "Plane-wave PAW DFT in our DFT code, at the one k-point (¼, ¼, ¼) and at the film's own fixed lattice. r²SCAN found the structures, with the middle of a smooth cutoff at 330 eV in the searches and then at 540 eV. HSE06, DD-PBE0 and HISS are single points at those structures, at 510 eV. DD-PBE0 has 1/ε∞ = 0.26 of exact exchange, by the film's calculated ε∞, and HISS is a double range-separated hybrid. An even number of electrons was relaxed without spin, and then tested for a lower magnetic state in r²SCAN, but in the hybrids only at saddles with a narrow gap. \"HSE06, relaxed\" is no single point, but has each structure converged again in HSE06. At each charge DFT relaxed starting structures about the site, and for a full shell that stayed there a learned potential proposed more. The lowest form at the site was taken, which needn't be the lowest in the cell. Where hops were searched, it then settled, step by step, into any lower minimum that it reaches with its electrons kept, either over less than 0.2 eV or, if that minimum is no hop away, by a way no higher than its lowest hop. Values are for the settled form unless they say otherwise. H was searched throughout one sphere, of radius 3.5 Å about an O, so its forms lie at different places. At +1 it's a hydroxyl. At −1 it was searched as H⁻ on metal, and separately as a hydroxyl beside two electrons that metals trap within 4.2 Å of the H, and a level takes the lower of those in each method unless it says otherwise. That second search mostly began by drawing two metals together as the O between them made way. It had no learned potential, hops or settling, so how fast its form arises is unknown, and charge 0 wasn't started from it. A formation energy has the Fermi level at the conduction edge, counts O from ½O₂ and H from ½H₂ at rest, and has Kumagai and Oba's correction for a charge's images. A level (q/q′) is the Fermi level at which those charges tie. Levels are counted from the same method's conduction edge in the perfect cell, with its atoms at rest, so a negative one is in the gap and a positive one in the band. That edge is at Γ, from a 2×2×2 mesh. Electrons that spread over more than a quarter of the atoms are the band's, and give no value. Atoms' shares and charges, lengths and harmonic wavenumbers are r²SCAN's. A free energy adds the ideal gas and three modes for each atom that comes or goes, and no other change in the film's vibrations or edges. To see whether the glass itself had relaxed, each full shell's form was undone, with any missing O put back in the best of up to 25 holes. A form one hop away wasn't, and may include such a gain. It's the end of one of the lowest few hops, and others may end lower. In, Ga and Zn count as bonded to O within 2.65, 2.35 and 2.5 Å, and to H within 2.45, 2.2 and 2.25. A bond to O is broken or made if it passes that by 0.15 Å on both sides. Coordinates are in Å from the O, the vacant site, the H or the middle of two H.", "film's_making": "The film is modelled by 8 cubic, periodic and stoichiometric cells of 168 atoms, with no surface and no hydrogen of their own. A learned potential cooled each from a melt, at 10 K/ps from 1,900 to 700 K, at no pressure. r²SCAN relaxed the cells to zero pressure, though a cube keeps a shear stress of about 1 GPa, and aged them: it put a vacancy (neutral, and +2) or a proton at each O, or a hydride beside each metal atom, relaxed, undid that and relaxed again, and kept any form that was over 0.04 eV lower with no O–O or metal–metal bond. A wider search can still find lower ones. A sputtered or ALD film isn't made so, and its structure may differ.", "known_errors": "At 34 sites r²SCAN's search was repeated with twice the effort and another seed. Of their 60 forms, 49 kept their energy within 0.05 eV. Seven came out lower, by up to 0.4 eV (about 30% of r²SCAN's gap), and four higher, by up to 0.75. Forms in five compositions were relaxed again in cells eight times as large, in r²SCAN at the lower cutoff and with no new search. Some bare vacancies then gave their electrons to the band, and fell by 0.4 to 1.5 eV (30% of r²SCAN's gap or more), so the small cell can hold forms that a film wouldn't. They were all three neutral ones whose filled level lay within 0.3 eV of the conduction edge, three of 13 from there to 0.7, and seven of nine at +1 within 0.6, but none of 13 deeper forms. With electrons kept at the defect, 39 levels moved by 0.05 eV (root mean square; 4% of that gap), and 81 formation energies by 0.06, but 20 others, in which more than five atoms move over 0.5 Å, by 0.18 (15%). At the same structures, 16 r²SCAN levels differed in VASP by 0.04 eV, and 40 formation energies by 0.07 (root mean squares; 3 and 5% of the gap). From each method's conduction edge, 29 levels lay on average 0.57 eV higher in r²SCAN than in the RPA with G₀W₀'s edge, and 0.40 higher in HSE06 (19 and 14% of G₀W₀'s gap). DD-PBE0's and HISS's differed from the RPA's by 2 and 5% of it (root mean squares), though their gaps are 17% wider. Those tests were made before the hydroxyl was searched at −1. With about twice the starts its energy stayed within 0.05 eV at 17 of 24 sites, fell at six, by up to 0.3 eV (about 25% of r²SCAN's gap), and rose at one, by 0.4. A site then also starts from the whole cell's other minima, which lowered about one in eight, by a median of 0.3 eV and up to 1.2. Others may be missed by as much. In cells eight times as large, 20 forms with two electrons trapped beside one H were relaxed again too. Five of the nine whose filled level lay over r²SCAN's conduction edge or within 0.3 eV of it gave them to the band, but none of 11 deeper ones. With their electrons kept, their levels moved by 0.05 eV (root mean square; 3% of r²SCAN's gap). With the hydroxyl, 13 r²SCAN levels differed in VASP by 0.02 eV (2% of the gap), and 11 lay on average 0.57 eV over the RPA's, HSE06's 0.36 over, DD-PBE0's 0.04 under and HISS's 0.06 over (19, 12, 1 and 2% of G₀W₀'s gap). The correction for images puts its whole charge at the H, which by a model of two point charges lowers its level by about 0.02 eV.", "lab_check": "We found no measured thermodynamic level or formation energy of this defect in an amorphous film, so those and their trends with composition are unchecked. r²SCAN and HSE06 make H a shallow donor in crystalline ZnO, In₂O₃ and β-Ga₂O₃, as H or muonium is observed to be, while DD-PBE0 and HISS put its (+1/−1) level 0.3 eV under β-Ga₂O₃'s conduction edge. In dense amorphous InGaZnO₄ each method makes the lowest H⁺ stabler than the lowest H⁻ up to the conduction edge, in all eight cells, and in HSE06 no neutral atom was stable at any of 58 sites, as measured carriers and muons imply. A hydroxyl beside two trapped electrons, which was searched after that check, is stabler than the cell's lowest H⁺ at the edge in one of them in DD-PBE0 and HISS, and in none in r²SCAN or HSE06. With no bar set, H⁻'s filled level there (at the 50 or so sites where it stood out from the valence band) was on average 27% shallower in HSE06 than a measured state that grows with H but may be OH's, and 3 to 6% deeper in HISS and DD-PBE0. Five of hydrogen's harmonic wavenumbers in crystalline ZnO and In₂O₃ were 5.3% from measured ones in r²SCAN (root mean square, with the stretches' anharmonicity taken out), which just misses our bar of 5%. HSE06's gap of amorphous InGaZnO₄ is 21% under measured ones, and DD-PBE0's and HISS's are 8 to 9% over.", "cell": {"atoms": "In42 Ga14 Zn14 O98", "side_Å": 12.91, "film's_density_g/cm³": 6.27}, "site": "cell 2, site 72, an O that was chosen at random, apart from its cell's others", "cell's_gap_eV": {"r²SCAN": 1.07, "HSE06": 2.12, "DD-PBE0": 2.9, "HISS": 3.01, "HSE06, relaxed": 2.19}, "calculated_static_permittivity_in_the_correction": 13.9, "charges": [{"charge": "+1", "starting_structures": "56, of which 16 went to another place or bonding", "hydrogen_is": "a hydroxyl", "hydrogen": [{"nearest_O_Å": 0.984, "next_O_Å": 1.79, "between_those_O_Å": 2.68, "nearest_O's_metals": "In at 2.12 Å (5 O), In at 2.51 Å (6 O), In at 2.55 Å (6 O)", "Bader_charge_e": 0.57}], "from_the_chosen_site_Å": 1.66, "film's_change": {"furthest_move": "O by 0.96 Å", "move_over_0.5_Å": "1 O", "bonds_broken": "1 In–O"}, "atoms_within_3.5_Å_xyz": "H 0.00 0.00 0.00; O 0.58 -0.63 0.49; O -0.47 1.69 -0.34; In 1.11 1.80 1.08; In 1.44 -1.74 -1.10; O -2.19 -0.87 1.48; O -0.45 -1.81 -2.10; In -2.47 1.21 0.65; In -0.90 -2.58 1.06; In -1.41 -0.12 -2.60; O -1.11 1.61 2.30; O 2.70 1.65 -0.38; O -2.90 0.79 -1.47; Zn 0.04 2.91 -1.79", "H's_wavenumbers_cm⁻¹": [3327, 1078, 856], "formation_energy_eV": {"r²SCAN": -0.98, "HSE06": -0.94, "DD-PBE0": -0.62, "HISS": -0.74, "HSE06, relaxed": -0.92}, "of_which_the_images'_correction_in_r²SCAN_eV": 0.09, "to_add_for_a_free_energy_eV": {"for its H, against 0.05 bar of H₂": {"100 °C": 0.44, "250 °C": 0.57}}}, {"charge": "0", "searched_without": "any start from the hydroxyl beside trapped electrons, which with one electron may be a form too, and the lowest", "starting_structures": "2, of which 1 trapped their charge elsewhere in the film and 1 gave electrons to the conduction band", "no_form": "r²SCAN found none here, and the hybrids weren't tried."}, {"charge": "−1", "searched_as": "H⁻ on metal", "starting_structures": "45, of which 4 went to another place or bonding and 9 gave electrons to the conduction band", "hydrogen_is": "H on metal", "hydrogen": [{"nearest_O_Å": 2.76, "its_metals": "Zn at 1.67 Å (4 O), In at 1.94 Å (5 O)", "Bader_charge_e": -0.44}], "from_the_chosen_site_Å": 0.73, "film's_change": {"furthest_move": "O by 2.14 Å", "move_over_0.5_Å": "3 O", "bonds_broken": "1 In–O and 1 Zn–O", "bonds_made": "1 In–O"}, "atoms_within_3.5_Å_xyz": "H 0.00 0.00 0.00; Zn 0.14 0.91 -1.39; In 1.17 -0.51 1.45; O -0.92 -2.60 0.16; O -0.16 -0.74 -2.66; O 0.66 1.72 2.07; O 2.77 -0.13 0.03; O -1.08 -0.53 2.53; O 0.30 2.83 -0.48; In -2.50 -1.26 1.06; O -2.48 1.78 -0.70; O 1.93 1.52 -2.18; In -1.37 -2.34 -1.93; O 1.67 -2.58 1.28; O -2.94 -1.19 -1.05; Ga -0.41 3.17 1.20", "H's_wavenumbers_cm⁻¹": [1473, 875, 666], "formation_energy_eV": {"r²SCAN": 1.75, "HSE06": 1.67, "DD-PBE0": 1.32, "HISS": 1.31, "HSE06, relaxed": 1.62}, "of_which_the_images'_correction_in_r²SCAN_eV": 0.1, "a_lower_form_one_hop_away": {"hop": "H moves among the metals", "barrier_in_r²SCAN_eV": 0.57, "formation_energy_eV": {"r²SCAN": 1.59, "HSE06": 1.57, "DD-PBE0": 1.23, "HISS": 1.27, "HSE06, relaxed": 1.53}}, "to_add_for_a_free_energy_eV": {"for its H, against 0.05 bar of H₂": {"100 °C": 0.3}}}, {"charge": "−1", "searched_as": "a hydroxyl beside two trapped electrons", "starting_structures": "98, of which 17 went to another place or bonding, 51 gave electrons to the conduction band and 4 trapped their charge elsewhere in the film", "hydrogen_is": "a hydroxyl", "hydrogen": [{"nearest_O_Å": 0.98, "next_O_Å": 1.94, "between_those_O_Å": 2.87, "nearest_O's_metals": "In at 2.16 Å (5 O), In at 2.27 Å (6 O)", "Bader_charge_e": 0.59}], "trapped_electrons": {"of_the_highest_filled_level": "In with 3 O has 33% (and gains 1.04 e), In with 5 O has 4% (and gains 0.10 e)", "closest_of_those_metals": "In–In at 2.95 Å, against 3.68 in the perfect film"}, "from_the_chosen_site_Å": 3.23, "film's_change": {"furthest_move": "In by 1.73 Å", "move_over_0.5_Å": "2 In, 1 O and 1 Zn", "bonds_broken": "3 In–O and 1 Zn–O", "bonds_made": "1 In–O and 1 Zn–O"}, "atoms_within_3.5_Å_xyz": "H 0.00 0.00 0.00; O -0.10 -0.88 -0.43; O 0.76 1.38 1.13; In 1.85 -1.92 0.09; In 0.10 -0.83 -2.58; O 1.15 1.14 -2.39; In 0.90 2.73 -0.50; Ga 2.34 0.58 1.79; In -2.50 -0.14 1.65; O 3.11 -0.09 0.10; O -1.85 -2.15 1.59; O -2.78 1.64 0.59; O 2.11 -1.29 2.19; O -1.04 0.32 3.16; O 1.83 -1.99 -2.05; O -2.06 1.32 -2.38", "H's_wavenumbers_cm⁻¹": [3443, 902, 869], "trapped_electrons'_Kohn–Sham_level_eV": {"r²SCAN": -0.31, "HSE06": -0.8, "DD-PBE0": -1.51, "HISS": -1.27, "HSE06, relaxed": -0.87}, "formation_energy_eV": {"r²SCAN": 1.48, "HSE06": 1.21, "DD-PBE0": 0.89, "HISS": 0.95, "HSE06, relaxed": 1.17}, "of_which_the_images'_correction_in_r²SCAN_eV": 0.07, "to_add_for_a_free_energy_eV": {"for its H, against 0.05 bar of H₂": {"100 °C": 0.44}}, "relaxed_at_+1,_in_r²SCAN_at_the_lower_cutoff": {"over_the_form_given_at_+1_eV": 0.32, "film's_furthest_atom_from_its_first_place_Å": 0.55}}], "level_(+1/−1)_from_the_conduction_edge_eV": {"r²SCAN": 1.23, "HSE06": 1.08, "DD-PBE0": 0.75, "HISS": 0.85, "HSE06, relaxed": 1.05}, "that_level_with_each_form_at_−1_eV": {"searched as H⁻ on metal": {"r²SCAN": 1.37, "HSE06": 1.31, "DD-PBE0": 0.97, "HISS": 1.03, "HSE06, relaxed": 1.27}, "searched as a hydroxyl beside two trapped electrons": {"r²SCAN": 1.23, "HSE06": 1.08, "DD-PBE0": 0.75, "HISS": 0.85, "HSE06, relaxed": 1.05}}, "that_level_with_the_lower_forms_one_hop_away_eV": {"r²SCAN": 1.23, "HSE06": 1.08, "DD-PBE0": 0.75, "HISS": 0.85, "HSE06, relaxed": 1.05}, "stable_charge_at_the_conduction_edge,_before_any_hop": {"r²SCAN": "+1", "HSE06": "+1", "DD-PBE0": "+1", "HISS": "+1", "HSE06, relaxed": "+1"}, "those_methods_agree_on_it": true, "note_on_the_runs": "A run of rough relaxations has up to four, with the time of all and the steps of the longest.", "run_times": ["rough r²SCAN relaxations of a search, in our DFT code, 30 runs (168 to 169 atoms): 74 to 489 s each on 8 vCPUs (AMD EPYC).", "relaxations with a learned potential, and not DFT, 2 runs (169 atoms): 6 to 7 s each on one shared H100.", "rough r²SCAN relaxations of a search, in our DFT code, 31 runs (168 to 169 atoms): 71 to 2,681 s each on 4 vCPUs (AMD EPYC, Intel Xeon).", "r²SCAN relaxation and single point, in our DFT code, 4 runs (168 to 169 atoms): 174 to 290 s each on 8 vCPUs (AMD EPYC, Intel Xeon).", "single points in HSE06, DD-PBE0, HISS, with the search for lower states, in our DFT code, 2 runs (169 atoms): 45 s each on one H100.", "HSE06 relaxation and single point, in our DFT code, 2 runs (169 atoms): 26 to 29 s each on one H100.", "r²SCAN force constants by finite differences, in our DFT code, 3 runs (169 atoms): 219 to 861 s each on 8 vCPUs (AMD EPYC, Intel Xeon).", "single points in HSE06, DD-PBE0, HISS, with the search for lower states, in our DFT code, 2 runs (168 to 169 atoms): 44 to 60 s each on one H200.", "HSE06 relaxation and single point, in our DFT code, 2 runs (168 to 169 atoms): 28 s each on one H200.", "the molecule H₂ in each method, in our DFT code (2 atoms): 46 s on one H200.", "r²SCAN relaxation and single point, in our DFT code (168 atoms): 20 s on one H200.", "single points in r²SCAN, HSE06, DD-PBE0, HISS, with the search for lower states, in our DFT code (168 atoms): 138 s on one H200.", "single points in HSE06, with the search for lower states, in our DFT code (168 atoms): 41 s on one H200."]}